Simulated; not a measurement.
{"formula": "W2MoS6", "space_group": "P-6m2", "property": "Bader charges", "method": {"name": "r²SCAN+rVV10, with Bader's analysis of the density", "program": "our DFT code", "known_error": "In our tests on over 100 crystals, our DFT code's and VASP's mean charges of an element differed by 0.01 e in the median, and by about 0.3 e at most, in perchlorates, where our DFT code's match a calculation with all the electrons."}, "notes": ["Sites are numbered by element in the order of the structure's list, and are given only where an element's atoms differ by 0.05 e or more.", "A Bader charge is not an oxidation state: in a salt it's usually smaller, and in an alloy it also counts how the atoms share the space.", "Our own script averages the atoms' charges, and gives any maximum of the density on a bond between two like atoms of a non-metal or metalloid to those atoms.", "The values leave out spin–orbit coupling."], "caution": "The crystal's structure or ground state is in some doubt; see the notes after the results.", "structure": {"cell": {"a": 3.17, "c": 19.291}, "sites": [["W", "2g", 0, 0, 0.3231], ["Mo", "1c", "1/3", "2/3", 0], ["S", "2g", 0, 0, 0.0807], ["S", "2h", "1/3", "2/3", 0.2421], ["S", "2h", "1/3", "2/3", 0.4041]], "relaxed_in": "r²SCAN+rVV10", "starting_structure": "a calculated one from the Alexandria database"}, "values": {"mean_charges_e": {"W": 1.46, "Mo": 1.31, "S": -0.7}, "charges_of_unlike_sites_e": {"S1": -0.66, "S2": -0.73, "S3": -0.73}, "mean_basin_volumes_Å3": {"W": 12.7, "Mo": 12.3, "S": 21.7}}, "ground_state": {"method": "r²SCAN+rVV10", "program": "our DFT code", "energy_above_hull_meV_per_atom": 8, "magnetic_order": "none"}, "notes_on_the_results": {"notes": ["The remaining notes are on the crystal's structure and ground state.", "At its size, the gap in r²SCAN+rVV10 is typically 20 to 40% too narrow, by our tests, and can be under half the real one."]}, "run_times": {"this_property": ["Our DFT code, r²SCAN+rVV10 single point with Bader charges (9 atoms, 288 k-points): 27 s on 4 vCPUs (AMD EPYC)."]}}